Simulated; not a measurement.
{"formula": "Ca2MnPd3As4", "space_group": "P-4m2", "property": "band gap", "method": {"name": "HSE06, without phonons or spin–orbit coupling", "program": "dft", "known_error": "In our tests HSE06 closed several narrow gaps, of up to 0.3 eV, and an optical one of 0.75 eV. A zero can also be false where the real crystal has a lower symmetry."}, "notes": ["The run keeps the crystal's symmetry, so it could miss a gap that needs orbitals or charges to order.", "The remaining notes are on the crystal's structure and ground state.", "A non-collinear magnetic order, of which none was calculated, may be lower.", "r²SCAN can give a metal moments that are too large, or that the real one lacks, and can choose the wrong order."], "caution": "The crystal's structure or ground state is in some doubt; see the notes after the results.", "structure": {"cell": {"a": 4.202, "c": 10.833}, "sites": [["Ca", "2g", 0, 0.5, 0.2513], ["Mn", "1a", 0, 0, 0], ["Pd", "1b", 0.5, 0.5, 0], ["Pd", "2g", 0, 0.5, 0.6331], ["As", "1c", 0.5, 0.5, 0.5], ["As", "1d", 0, 0, 0.5], ["As", "2g", 0, 0.5, 0.8613]], "relaxed_in": "r²SCAN", "starting_structure": "a calculated one from the Alexandria database"}, "values": {"band_gap_eV": 0.0}, "ground_state": {"method": "r²SCAN", "program": "dft", "energy_above_hull_meV_per_atom": 51, "band_gap_eV": 0.0, "magnetic_order": "antiferromagnetic"}, "notes_on_the_results": {"notes": ["The remaining notes are on the crystal's structure and ground state.", "In its magnetic order, a distortion strains the crystal by up to 0.6% and shifts atoms by up to 0.03 Å, which is averaged out in the structure that is given."]}, "run_times": {"this_property": ["HSE06 single point with band energies (20 atoms, 56 k-points, bands at 11 k-points, spin-polarised): 2.7 min on 32 vCPUs (AMD EPYC).", "HSE06 single point (20 atoms, 56 k-points, spin-polarised): 2.1 min on 16 vCPUs (AMD EPYC).", "Together these used 2.0 vCPU-hours."]}}